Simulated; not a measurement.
{"formula": "CaAgCuF6", "space_group": "P-31c", "property": "relaxed structure and formation energy", "method": {"name": "r²SCAN", "program": "dft", "known_error": "On oxides and halides in our tests, it missed measured formation enthalpies by 0.07 eV per atom and volumes by 1% on average. Its competing phases and elements may have used any of our builds. Put on one zero, their energies agreed within 0.13 meV per atom in nine of ten, but about one magnetic run in fifty ended in another state."}, "notes": ["A learned potential took the relaxation's first steps, and DFT finished it. No distortion of lower symmetry was looked for, except any that an order of spins or orbitals brings, so the crystal may be unstable against one.", "The hull is built from a list of measured and predicted phases of these elements, in the same method. Most of those were relaxed by a learned potential and then loosely by DFT, which in a few left the potential's cell as it was.", "In our tests the cohesive energies of 22 transition metals missed by 0.4 eV per atom on average, and a compound carries its elements' errors in proportion.", "The formation energy is relative to fcc Ag, fcc Ca, fcc Cu and F₂ molecules.", "Our list of phases has no other structure of this formula, so none was compared.", "r²SCAN can choose the wrong magnetic order, or give one to a crystal that really has none."], "caution": "Some of these results are doubtful; see the notes after them.", "structure": {"cell": {"a": 5.592, "c": 9.194}, "sites": [["Ag", "2b", 0, 0, 0], ["Ca", "2c", "1/3", "2/3", 0.25], ["Cu", "2d", "2/3", "1/3", 0.25], ["F", "12i", 0.0461, 0.3797, 0.6349]], "relaxed_in": "r²SCAN", "before_relaxation": {"source": "a calculated one from the Alexandria database", "space_group": "P-31c", "cell": {"a": 5.639, "c": 9.421}, "sites": [["Ag", "2b", 0, 0, 0], ["Ca", "2c", "1/3", "2/3", 0.25], ["Cu", "2d", "2/3", "1/3", 0.25], ["F", "12i", 0.0418, 0.3732, 0.6348]]}}, "values": {"formation_energy_eV_per_atom": -2.42, "energy_above_hull_meV_per_atom": 65, "cohesive_energy_eV_per_atom": 3.99, "band_gap_eV": 0.49, "gap_is_direct": true, "least_direct_gap_eV": 0.49, "density_g_per_cm3": 4.34, "volume_Å3_per_atom": 13.83, "magnetic_order": "antiferromagnetic", "kind_of_order_is_decided_in_this_method": true, "net_moment_μB_per_formula_unit": 0.0, "dimensions_of_bonding": 3, "is_polar": false, "nearest_neighbours_Å": {"Cu–F": 1.92, "Ca–F": 2.27, "Ag–F": 2.36}, "neighbours": {"Ag": "6 F at 2.36 Å [AgF₆ octahedron, angles 85 to 95°]", "Ca": "6 F at 2.27 Å [CaF₆ octahedron, angles 72 to 100°]", "Cu": "6 F at 1.92 Å [CuF₆ octahedron]", "F": "1 Cu at 1.92 Å, 1 Ca at 2.27 Å and 1 Ag at 2.36 Å"}, "shortest_distances_of_other_pairs_Å": {"Ca–Cu": 3.23, "Ag–Ca": 3.96, "Ag–Cu": 3.96}, "lowest_mixture_of_other_formulas": [{"formula": "CaCuF4", "space_group": "I4/mcm", "share_of_atoms": 0.5, "formation_energy_eV_per_atom": -3.06, "structure_is_from": "the Materials Project"}, {"formula": "Ag3CuF8", "space_group": "R-3m", "share_of_atoms": 0.333, "formation_energy_eV_per_atom": -1.467, "structure_is_by_analogy": true}, {"formula": "CaAgF4", "space_group": "I4/mcm", "share_of_atoms": 0.167, "formation_energy_eV_per_atom": -2.798, "structure_is_by_analogy": true}], "energy_above_that_mixture_meV_per_atom": 65}, "notes_on_the_results": {"notes": ["Through its 6 F, Ag shares corners with 6 Ca and 6 Cu. Through its 6 F, Ca shares edges with 3 Cu, and corners with 6 Ag. Through its 6 F, Cu shares edges with 3 Ca, and corners with 6 Ag.", "The band gap is direct, at a point near k = (0.33, 0.33, 0.25). Here k is in the reciprocal axes of the conventional cell.", "Without a U, the gap in r²SCAN of a compound with moments on an open d shell can be several times too narrow."]}, "run_times": {"relaxation_and_ground_state": ["The learned potential PET-MAD, first guess at the structure, which DFT may not use (18 atoms): 12 s on 4 vCPUs (AMD EPYC).", "r²SCAN single point, 5 runs (18 atoms): from 10 s (81 k-points, light settings) to 26 s (81 k-points, spin-polarised, light settings) on 4 vCPUs (AMD EPYC), summing to 89 s.", "r²SCAN single point, 7 runs (spin-polarised): from 12 s to 29 s (both of those: 36 atoms, 48 k-points, light settings) on 16 vCPUs (AMD EPYC), summing to 2.1 min.", "r²SCAN relaxation (18 atoms, 75 k-points, spin-polarised, 5 steps): 12 s on 16 vCPUs (AMD EPYC).", "r²SCAN single point with band energies, 3 runs (18 atoms, 196 k-points, spin-polarised): from 24 s (bands at 36 k-points) to 34 s (bands at 74 k-points) on 16 vCPUs (AMD EPYC), summing to 82 s.", "Together these used 65 vCPU-minutes."]}}